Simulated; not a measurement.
{"formula": "UBrCl4", "space_group": "P-1", "property": "refractive index and optical absorption", "method": {"name": "r²SCAN+rVV10 by independent particles, moved to HSE06's gap, without excitons, local fields, phonons or spin–orbit coupling", "program": "dft", "known_error": "We have no test on magnets, and in our tests on 54 other crystals with direct gaps over 1.2 eV, it missed the refractive index measured below the gap by 3% on average."}, "notes": ["In a magnet one shift for all transitions is crude, and those within an ion's own shell, which colour many such crystals, are missing. With uranium, spin–orbit coupling could lower the edge by anything from almost nothing to about 1.2 eV, and no value from this spectrum is corrected for that. If p, d or f levels of uranium form a band edge, spin–orbit coupling mixes them, which can brighten a weak or forbidden transition, though not one that parity forbids, and can shrink the spread between polarisations. r²SCAN+rVV10 misplaces the f levels of uranium, so the transitions from or to them are unreliable.", "Spin–orbit coupling, which is left out, splits a partly filled f shell, and may change the gap and this spectrum markedly.", "The onsets share the error of HSE06's gap. We have no test on such magnets, and in our tests on four magnetic dioxides of actinides HSE06 missed the measured gap by 0.3 eV on average.", "Coordinates of k are in the reciprocal axes of the conventional cell.", "The remaining notes are on the crystal's structure and ground state.", "A partly filled 5f shell has several states in r²SCAN, and a calculation can end in one that is up to 0.1 eV per atom above the lowest, with another gap and another ranking of the magnetic orders. In our tests against measurement, r²SCAN bound uranium's fluorides and chlorides too strongly, by 0.06 to 0.24 eV per atom, and most at its highest valences.", "The ground state's moments on uranium are the spins alone, without the orbital moments that spin–orbit coupling brings. The real moments on uranium, and their order, may be quite different, or they may vanish.", "r²SCAN puts the filled 5f levels of uranium too high and the empty ones too low, so the real gap may be much wider than r²SCAN's, as it was by 1.5 to 2 eV in our tests of three dioxides.", "With spin–orbit coupling a gap in r²SCAN+rVV10 is usually too narrow, so it needn't be nearer the real one than the gap without.", "r²SCAN+rVV10 can choose the wrong magnetic order, or give one to a crystal that really has none."], "values": {"refractive_index_at_long_wavelengths": 1.94, "electronic_permittivity": 3.76, "refractive_index_at_589_nm": 2.02, "refractive_index_at_589_nm_by_polarisation": {"at 61° from b": 1.96, "at 30° from b": 2.04, "at 17° from c": 2.07}, "birefringence_at_long_wavelengths": 0.081, "birefringence_at_589_nm": 0.108, "abbe_number": null, "onset_of_direct_absorption_at_1_per_μm_eV": 3.19, "onset_above_band_gap_eV": 0.52, "onset_of_direct_absorption_at_10_per_μm_eV": 3.57, "direct_absorption_at_589_nm_per_μm": 0, "efficiency_of_an_ideal_solar_cell_0.5_μm_thick_by_direct_absorption_percent": 3.3}, "structure": {"cell": {"a": 6.287, "b": 7.045, "c": 9.849, "alpha": 107.64, "beta": 90.52, "gamma": 116.31}, "sites": [["U", "2i", 0.1101, 0.2178, 0.2134], ["Br", "2i", 0.0884, 0.8118, 0.5566], ["Cl", "2i", 0.1128, 0.5989, 0.8505], ["Cl", "2i", 0.2581, 0.1843, 0.9542], ["Cl", "2i", 0.315, 0.0046, 0.2505], ["Cl", "2i", 0.4684, 0.5838, 0.3339]], "relaxed_in": "r²SCAN+rVV10", "starting_structure": "a calculated one from the Open Quantum Materials Database"}, "ground_state": {"method": "r²SCAN+rVV10", "program": "dft", "energy_above_hull_meV_per_atom": 3, "magnetic_order": "antiferromagnetic"}, "notes_on_the_results": {"notes": ["Every transition is moved up by 1.30 eV, which makes the least direct gap 2.67 eV, as in HSE06. That is also its band gap, to within 0.02 eV.", "The transition across r²SCAN+rVV10's least direct gap, at the zone-boundary point k = (0.5, 0, −0.5), is forbidden or nearly so: its Kane energy 2|p|²/m is under 0.01 eV. No transition at that point up to 3.0 eV higher has a mean Kane energy of 1 eV.", "Direct absorption that is under 1 per μm, but can still matter in a thick piece, begins at the least direct gap of 2.67 eV.", "Some polarisation reaches 1 per μm at 3.01 eV, and at 3.21 eV all of them do, a spread of 0.19 eV. The first polarisation lies at 8° from b and the last at 33° from b, 39° apart. In between, the strongest absorption falls back to 1.1 per μm, at 3.14 eV.", "Up to 10 eV, the mean ε₂, smoothed by 0.1 eV, has 5 peaks, of which the lowest in energy and the most prominent are 2.1 at 3.7 eV, 2.9 at 4.4 eV, 4.1 at 6.5 eV and 2.7 at 8.4 eV.", "The mean index rises by 0.0777 from 656 to 486 nm, for an Abbe number of 13.2, which doesn't count, since the crystal absorbs at or near those wavelengths.", "Sunlight (AM1.5G) offers 4.4 mA/cm² above the band gap of 2.66 eV, of which a film 500 nm thick on a mirror, with no reflection at its front, absorbs 1.5. With only the radiative loss of a perfect absorber with that gap, a film's efficiency would be 3.3%."]}, "run_times": {"this_property": ["HSE06 single point with band energies, 2 runs (12 atoms, 24 k-points, bands at 4 k-points, spin-polarised): 4.2 to 15 min each on 16 vCPUs (Intel Xeon).", "PBEsol+U single point, 2 runs (12 atoms, 8 k-points, spin-polarised): 26 to 32 s each on 4 vCPUs (Intel Xeon).", "PBEsol+U search for the lowest filling of the orbitals (12 atoms, 8 k-points, spin-polarised, light settings): 52 s on 4 vCPUs (Intel Xeon).", "r²SCAN+rVV10 single point with independent-particle optics, 2 runs (12 atoms, 120 k-points, spin-polarised): 2.1 min (1 k-point for the optics, 44 empty bands) and 19 min (89 empty bands, k·p interpolation between the k-points) on 16 vCPUs (Intel Xeon).", "Together these used 11 vCPU-hours."]}}